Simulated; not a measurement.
{"material": "amorphous Hf₂Si₂O₅N₂", "defect": "Al in place of Hf", "method": "These results are calculated by density functional theory, in the hybrid HSE06 unless a key names another functional. The film is modelled by 6 periodic cells, with no surface, which were chosen from 12 for a low energy, a wide gap and few dangling bonds. First the learned potential PET-MAD-S 1.6 quenched them from the melt at about 70 K/ps, with springs to keep hot anions from pairing. r²SCAN then aged each by keeping whichever of over 100 local disturbances lowered it, and r²SCAN+rVV10 relaxed it to zero stress. Plain r²SCAN then relaxed its atoms once more. Each site is a random Hf atom of a cell. The film only relaxes about the defect, and isn't melted or annealed with it, so an impurity that was there during growth may be bonded otherwise. Our plane-wave PAW DFT code relaxed each charge at fixed volume and spin, first in r²SCAN (500 eV) from distorted starts and from the neighbouring charges' structures, and then in HSE06 (450 eV) from the best of those, at Γ. Spin–orbit coupling and zero-point motion are left out. Charged cells have Kumagai and Oba's correction, and vertical levels that of Gake et al., both in our own code, with the film's dielectric constants from perturbation theory in r²SCAN, at Γ in one to three of its cells.", "known_error": "In our tests, mostly on vacancies, H and main-group guests in oxides and nitrides, a site's thermodynamic level in HSE06 moved by 0.05 eV in VASP at the same structures (root mean square), by 0.2 in a cell four times as large, and by 0.2 with 60% more starts, which moved a mean of six sites by 0.1. Most hardly moved, and a few by 1 eV or more. Those starts moved HSE06's vertical levels by 0.4 eV, and formation energies in both HSE06 and r²SCAN by 0.2, apart from two sites in Si₃N₄. Where we compared them, HSE06's gaps of such cells lay from about 1.5 eV under measured ones (SiO₂ and AlN) to about 1 over (Nb₂O₅), so whether a level near an edge is in a real film's gap isn't settled.", "check_against_measurements": "We found no measured level of an identified defect in an amorphous nitride. In HSE06, eleven vertical levels in amorphous oxides were 0.9 eV from measured absorption, photoemission and detrapping energies (root mean square), which misses our bar of 0.6, though an absorption also has the attraction that these leave out. The error in a change was 1.2 eV, against 2.1 for predicting none. HSE06's thermodynamic levels in two silicate glasses failed against redox potentials in melts: under 80% of pairs were in order, and changes were worse than predicting none. A melt compensates each charge and these cells don't, and the errors follow the defect's charge, by about 1 eV for each unit.", "definitions": "A level is the Fermi level at which two relaxed charges are equal in energy, whatever barrier lies between them. A vertical level keeps the atoms of its first charge, and has no attraction between electron and hole. Each method's edges are its own highest filled and lowest empty levels of the same cell with nothing added. They can be tail states, and they and the film's own traps can lie on the miscoordinated atoms that a fast quench leaves. U is the level at which a charge gains an electron less that at which it loses one. It is given only at sites where every carrier is on or beside the defect, and the spin on the Al changes in both steps with no bond between anions made or broken, so its mean needn't be the difference of the mean levels. A carrier counts as spread if under about half of it lies in a sphere of 15 atoms' volume. So small a cell can't hold a shallow, hydrogen-like state. A state with no unpaired electron is spin-restricted. Each method has its own state of each charge, which is the lowest that it found, except that one with a spread carrier has to be 0.7 eV lower to count, and one with a carrier trapped elsewhere 0.5 eV. Charges that weren't tried can be lower, as the film itself can trap further carriers. A bond is any contact within 0.45 Å of the covalent radii's sum that no third atom bridges at over 80°. Formation energies have the Fermi level at the method's own valence edge, and exchange atoms with fcc Al and hcp Hf. They leave out what the glass itself gained, where undoing the defect shows a gain. If the Al held all the change, its formal valence would be the charge plus 4.", "charges_tried": ["0", "−1"], "sites": 6, "levels": [{"charges": "0/−1", "above_valence_edge_in_hse06_ev": {"mean": 0.85, "standard_deviation": 0.21, "sites": 6}, "below_conduction_edge_in_hse06_ev": {"mean": 3.54, "standard_deviation": 0.33, "sites": 6}, "above_valence_edge_by_site_in_hse06_ev": [0.64, 0.68, 1.21, 0.78, 0.79, 0.97], "above_valence_edge_where_all_carriers_are_on_or_beside_the_defect_in_hse06_ev": {"mean": 0.8, "standard_deviation": 0.17, "sites": 3}, "above_valence_edge_in_r2scan_ev": {"mean": 0.31, "standard_deviation": 0.18, "sites": 6}, "notes_on_hse06": ["At 3 of the 6 sites the spin changes on the atoms beside the Al, and hardly on the Al itself.", "At 3 of the 6 sites a carrier lies mainly on the film's atoms beyond the defect's first neighbours at charge 0, in a trap that the film has anyway or that the defect made."]}], "vertical_levels": [{"from_charge": "0", "to_charge": "−1", "above_valence_edge_in_hse06_ev": {"mean": 2.08, "standard_deviation": 0.26, "sites": 3}, "below_conduction_edge_in_hse06_ev": {"mean": 2.33, "standard_deviation": 0.43, "sites": 3}, "above_valence_edge_by_site_in_hse06_ev": [1.88, null, null, 1.98, null, 2.38], "notes_on_hse06": ["At 3 of the 6 sites there is no value, as a carrier lay away from the defect, the orbital nearest the gap wasn't the defect's, the changed state wasn't found on it, or a calculation failed. The mean leaves such sites out."]}], "states_in_hse06": [{"charge": "0", "sites_by_where_its_carriers_lie": {"on or beside the defect": 3, "some trapped elsewhere in the film": 3}, "sites_where_it_is_the_lowest_of_the_charges_tried_somewhere_in_the_gap": 6, "sites_by_unpaired_electrons": {"1": 6}, "sites_by_element_with_most_spin": {"N": 6}, "the_guests_spin_and_bonds_are_of": "the 3 of these sites with no carrier elsewhere", "spin_on_the_added_Al_where_the_state_has_unpaired_electrons": {"mean": 0.0, "standard_deviation": 0.0, "sites": 3}, "bonds_of_the_added_Al": {"O": {"mean_number": 3.0, "mean_length_angstrom": 1.88}, "N": {"mean_number": 2.0, "mean_length_angstrom": 1.99}}, "formation_energy_in_r2scan_ev": {"mean": 3.52, "standard_deviation": 0.61, "sites": 6}}, {"charge": "−1", "sites_where_it_is_the_lowest_of_the_charges_tried_somewhere_in_the_gap": 6, "sites_by_unpaired_electrons": {"0": 6}, "bonds_of_the_added_Al": {"O": {"mean_number": 3.2, "mean_length_angstrom": 1.83}, "N": {"mean_number": 1.3, "mean_length_angstrom": 1.94}}, "formation_energy_in_r2scan_ev": {"mean": 3.83, "standard_deviation": 0.53, "sites": 6}}], "film": {"cells": 6, "atoms_in_a_cell": {"Hf": 20, "N": 20, "O": 50, "Si": 20}, "atoms_of_all_its_cells_by_number_of_bonds_in_r2scan": {"Hf": {"4": 2, "5": 24, "6": 61, "7": 29, "8": 3, "9": 1}, "N": {"3": 69, "4": 50, "5": 1}, "O": {"2": 114, "3": 172, "4": 14}, "Si": {"4": 116, "5": 4}}, "density_in_r2scan_rvv10_g_per_cm3": 6.23, "static_dielectric_constant_in_r2scan": 11.96, "electronic_dielectric_constant_in_r2scan": 3.82, "gap_in_hse06_ev": 4.39, "gap_in_r2scan_ev": 3.43, "cells_found_to_trap_one_hole_stably_with_nothing_added_in_hse06": "6 of 6", "level_of_that_hole_above_valence_edge_in_hse06_ev": {"mean": 0.72, "standard_deviation": 0.17, "sites": 6}, "cells_found_to_trap_one_electron_stably_with_nothing_added_in_hse06": "6 of 6", "level_of_that_electron_above_valence_edge_in_hse06_ev": {"mean": 3.81, "standard_deviation": 0.25, "sites": 6}}, "run_times": ["a batch of r²SCAN relaxations in our DFT code, 55 runs (110 atoms): 11 to 496 s each on 16 vCPUs (AMD EPYC).", "a batch of HSE06 relaxations in our DFT code, 28 runs (110 atoms): 49 to 1,040 s each on 16 vCPUs (AMD EPYC).", "a batch of HSE06 single points in our DFT code, 3 runs (110 atoms): 45 to 190 s each on 16 vCPUs (AMD EPYC)."]}